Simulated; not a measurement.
{"material": "amorphous Si₅₀B₄₅P₅ oxide", "nominal_atomic_percent": {"B": 16.07, "O": 64.29, "P": 1.79, "Si": 17.86}, "how_its_cells_were_made": "The learned potential PET-MAD-S 1.6 cooled 6 melts of about 101 atoms (starting temperature 4000 to 4500 K) at 110 to 120 K/ps, with its pressure corrected to DFT's, to 45% of their starting temperature, and then to 300 K in a few ps. VASP, in r²SCAN+rVV10 without spin, then relaxed each glass's atoms and volume at 0 K. Springs kept the hot anions from pairing. So fast a quench leaves more disorder than a real glass has, and the composition may really crystallise or unmix.", "cell": "Number 2 of 6. One cell's values scatter about the glass's.", "atoms_in_the_cell": {"B": 16, "O": 65, "P": 2, "Si": 18}, "structure": {"method": "A learned potential's quench, last relaxed in r²SCAN+rVV10 by our DFT code.", "cubic_cell_side_angstrom": 11.184, "positions_angstrom": {"B": [[6.79, 7.44, 1.65], [0.81, 8.69, 7.81], [5.63, 9.09, 7.92], [8.17, 3.65, 10.1], [3.81, 7.61, 5.0], [10.23, 7.48, 8.81], [4.73, 2.16, 6.8], [10.59, 4.67, 5.79], [2.23, 6.77, 6.81], [4.15, 10.31, 0.94], [4.94, 5.63, 5.81], [9.1, 1.92, 0.41], [1.11, 5.55, 4.12], [2.12, 10.49, 10.81], [8.93, 8.64, 1.72], [8.37, 5.53, 6.17]], "O": [[5.17, 6.4, 10.55], [7.6, 8.54, 1.48], [4.92, 10.69, 11.04], [0.72, 8.8, 2.04], [7.09, 6.25, 1.07], [4.02, 3.49, 2.73], [0.38, 0.41, 1.78], [10.85, 8.68, 8.56], [10.93, 0.51, 8.61], [1.03, 4.47, 10.57], [1.34, 7.44, 7.59], [0.77, 3.03, 1.65], [5.12, 5.44, 7.16], [1.84, 0.38, 4.68], [10.8, 10.3, 3.83], [0.76, 10.5, 10.71], [0.42, 6.56, 3.54], [9.55, 5.5, 5.46], [10.79, 6.52, 9.61], [8.01, 4.55, 7.01], [0.45, 6.45, 0.91], [10.48, 3.75, 6.8], [8.04, 9.18, 6.32], [4.18, 1.2, 5.98], [3.34, 5.32, 0.84], [6.09, 2.31, 6.84], [10.78, 0.28, 6.09], [2.56, 2.87, 4.87], [2.29, 6.78, 10.21], [6.55, 8.12, 8.16], [7.17, 0.37, 5.64], [7.47, 2.7, 4.71], [9.09, 3.41, 9.1], [0.92, 1.9, 10.45], [3.86, 8.59, 4.06], [1.32, 9.87, 7.36], [8.48, 1.97, 6.96], [9.51, 2.09, 1.7], [7.61, 6.66, 6.12], [2.79, 10.2, 0.78], [4.98, 0.76, 8.82], [2.58, 5.49, 7.15], [7.35, 4.74, 10.08], [4.94, 6.89, 5.28], [5.54, 9.76, 6.74], [9.55, 9.85, 1.54], [3.06, 2.85, 0.37], [9.01, 7.29, 8.21], [0.59, 4.8, 5.15], [5.67, 7.62, 2.41], [1.78, 1.3, 7.06], [5.54, 4.04, 0.62], [10.95, 1.8, 3.89], [4.6, 4.56, 5.03], [4.76, 10.08, 2.12], [2.65, 7.43, 5.69], [4.74, 9.39, 8.94], [9.62, 7.54, 2.17], [2.38, 5.25, 3.72], [6.33, 9.54, 4.2], [3.91, 3.08, 7.4], [8.15, 2.79, 11.16], [3.7, 4.72, 9.38], [9.67, 0.95, 10.8], [2.84, 10.8, 9.66]], "P": [[7.29, 1.89, 5.92], [4.42, 10.81, 9.54]], "Si": [[6.78, 9.99, 5.69], [9.05, 3.4, 7.5], [3.38, 4.03, 4.11], [2.6, 1.45, 5.65], [3.62, 5.89, 10.51], [3.83, 4.64, 7.79], [11.0, 1.87, 2.28], [0.83, 6.08, 10.59], [0.2, 0.39, 4.61], [11.13, 0.66, 10.18], [5.19, 8.97, 3.2], [4.03, 3.88, 1.18], [7.84, 7.82, 7.21], [11.0, 10.13, 2.23], [1.46, 3.11, 0.16], [0.64, 0.18, 7.32], [0.05, 7.33, 2.18], [6.3, 5.34, 11.17]]}}, "density": {"method": "The volume that VASP's r²SCAN+rVV10 gave after the learned potential's quench.", "known_error": "It was 4% from the measured density (root mean square) in 45 oxide glasses and dense films.", "g_per_cm3": 2.11}, "thermal_conductivity": {"method": "Calculated by the harmonic theory of Allen and Feldman, in r²SCAN+rVV10 without spin, by our plane-wave PAW DFT code. That relaxed the cell's atoms again at its volume, to 0.003 eV/Å, and found its force constants by perturbation theory, at 500 eV and Γ. They were interpolated to 4×4×4 wavevectors, with the long-ranged forces of the Born charges. A mode's diffusivity sums its couplings to the others by the heat flux, and we gave that sum's delta function a Gaussian's standard deviation of 1.8 meV, which is four spacings of the lower half of the modes. The modes have Bose–Einstein statistics, and the structure is frozen at every temperature. Anharmonicity, the long free paths of sound waves, any electrons' heat and a film's interfaces are left out.", "known_error": "It usually reads low, and it failed its check on films. For about 55 bulk oxide glasses at room temperature, it gave a median 0.8 of the measured value, and 0.65 to 1.1 for eight in ten. About a quarter of those were measured as diffusivities, which we multiplied by our own heat capacities. For 19 oxide and nitride films the median was 0.8 too, but that range was 0.5 to 1.6, and it predicted the changes between one laboratory's films no better than assuming none. In–Zn and In–Ga–Zn oxides read 0.45 to 0.75, and no oxide of Hf or Zr could be checked. Other temperatures are nearly unchecked, and the cold values can be much lower still, as Si₃N₄'s was at 100 K.", "at_300_k_w_per_m_k": 0.669, "along_x_y_and_z_at_300_k_w_per_m_k": [0.556, 0.671, 0.779], "by_temperature_w_per_m_k": {"100 K": 0.334, "150 K": 0.454, "200 K": 0.543, "250 K": 0.613, "300 K": 0.669, "400 K": 0.752, "500 K": 0.81, "600 K": 0.851}}, "dielectric_response": {"method": "Perturbation theory in r²SCAN+rVV10 by our DFT code, on a shifted 2×2×2 mesh, with the ions' part from the harmonic modes at Γ. One soft mode can dominate that part in a cell.", "known_error": "These weren't themselves checked against measurements. In 356 oxide cells both constants were a median 2% above those of a method in VASP, whose static constant erred by about 25% against measured oxides. That one was 1.6 to 1.8 times too high for five of nine films with much La or Zr, and only 0.4 to 0.6 of the four highest measured constants, those of Nb₂O₅, SrTa₂O₆, LaLuO₃ and a bismuth borate.", "electronic_dielectric_constant": 2.16, "static_dielectric_constant": 3.65, "mean_born_charges_e": {"B": 2.22, "O": -1.53, "P": 3.38, "Si": 3.19}}, "run_times": ["r²SCAN+rVV10 relaxation, perturbation theory with a field and Allen–Feldman sums in our DFT code (101 atoms): 404 s on 16 vCPUs (AMD EPYC)."]}